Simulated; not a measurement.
{"formula": "TiFe4Al8", "space_group": "I4/mmm", "property": "electric field gradients and quadrupole couplings", "method": {"name": "r²SCAN", "program": "dft", "known_error": "In our tests on 74 crystals, none a known magnet or with a U, 83 quadrupole couplings lay typically 10% from the measured ones, but small ones can be far off, and in four salts with nearly degenerate d orbitals Fe's Mössbauer splittings were mostly 1.6 to 3 times too large."}, "notes": ["The gradients are for atoms at rest. Vzz is the tensor's principal value of largest size. A coupling is the size of eQVzz/h, for the isotope's tabulated quadrupole moment Q (Stone, IAEA, INDC(NDS)-0833, 2021). A site's number counts its element's sites in the structure's order.", "The gradients are those of the magnetic state, whose order, uneven filling of the orbitals or slight distortion can give a site a gradient or an asymmetry that the structure's symmetry forbids. Where it makes a site's atoms differ, the largest is given. An NQR line leaves out the hyperfine field of that order, which would split it.", "The remaining notes are on the crystal's structure and ground state.", "r²SCAN can give a metal moments that are too large, or that the real one lacks, and can choose the wrong order."], "caution": "Some of these results are doubtful; see the notes after them.", "values": {"sites": {"Ti": {"Vzz_1e21_V_per_m2": -0.02}, "Fe": {"Vzz_1e21_V_per_m2": -3.15, "asymmetry": 0.52}, "Al1": {"Vzz_1e21_V_per_m2": -2.62, "asymmetry": 0.09, "Vzz_axis": "at right angles to c", "isotope": "27Al", "quadrupole_coupling_size_MHz": 9.29, "highest_NQR_line_MHz": 2.78}, "Al2": {"Vzz_1e21_V_per_m2": -3.27, "asymmetry": 0.89, "Vzz_axis": "at right angles to c", "isotope": "27Al", "quadrupole_coupling_size_MHz": 11.6, "highest_NQR_line_MHz": 3.12}}}, "structure": {"cell": {"a": 8.538, "c": 4.941}, "sites": [["Ti", "2a", 0, 0, 0], ["Fe", "8f", 0.25, 0.25, 0.25], ["Al", "8i", 0.3337, 0, 0], ["Al", "8j", 0.2845, 0.5, 0]], "relaxed_in": "r²SCAN", "starting_structure": "a guess, made by putting other elements into another crystal's structure, and relaxing or resizing it with learned potentials"}, "ground_state": {"method": "r²SCAN", "program": "dft", "energy_above_hull_meV_per_atom": 0, "magnetic_order": "ferrimagnetic"}, "notes_on_the_results": {"notes": ["By Löwdin's projections, Al1's p orbital along the axis of Vzz holds 0.87 electrons, and the two across it 0.72 each on average; Al2's p orbital along the axis of Vzz holds 0.90 electrons, and the two across it 0.76 each on average. These counts move charge from anions to cations, so they compare only between sites with like neighbours, and to about 0.03 electron. In our tests an imbalance of under 0.2 electron followed the gradient poorly.", "At Ti and Fe, a coarser mesh of k-points may change the gradient by up to a quarter, or by 0.04 × 10²¹ V/m² where it is small.", "At Ti the asymmetry comes out as 0.00, and 49Ti's coupling and highest NQR line as 0.143 and 0.031 MHz. Only Vzz is given as a value, and it shows only that the gradient is near zero, since in a metal so small a one may be mostly the k-mesh's noise.", "Where the asymmetry is near 1, Vzz's sign and axis say little."]}, "run_times": {"this_property": ["r²SCAN single point with electric field gradients, 2 runs (13 atoms, spin-polarised): 19 s (500 k-points) and 38 s (1,215 k-points) on 16 vCPUs (AMD EPYC).", "r²SCAN single point (13 atoms, 500 k-points, spin-polarised): 25 s on 16 vCPUs (AMD EPYC).", "Together these used 22 vCPU-minutes."]}}